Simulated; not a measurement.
{"formula": "Cs3AgMg2Br9", "space_group": "P-3m1", "property": "relaxed structure and formation energy", "method": {"name": "r²SCAN+rVV10", "program": "dft"}, "notes": ["A learned potential took the relaxation's first steps, and DFT finished it. No distortion of lower symmetry was looked for, except any that an order of spins or orbitals brings, so the crystal may be unstable against one.", "The hull is built from a list of measured and predicted phases of these elements, in the same method. Most of those were relaxed by a learned potential and then loosely by DFT, which in a few left the potential's cell as it was.", "In our tests the cohesive energies of 22 transition metals missed by 0.4 eV per atom on average, and a compound carries its elements' errors in proportion.", "The states at the Fermi level are averaged over about 0.1 eV.", "A label such as Cs1 counts that element's sites, in the structure's order.", "The formation energy is relative to bcc Cs, fcc Ag, hcp Mg and solid Br₂.", "Our list of phases has no other structure of this formula, so none was compared.", "Without a U, r²SCAN+rVV10 can turn an insulating oxide or halide with moments into a metal.", "r²SCAN+rVV10 can give a metal moments that are too large, or that the real one lacks, and can choose the wrong order."], "caution": "Some of these results are doubtful; see the notes after them.", "structure": {"cell": {"a": 7.578, "c": 9.361}, "sites": [["Cs", "1a", 0, 0, 0], ["Cs", "2d", "1/3", "2/3", 0.3359], ["Ag", "1b", 0, 0, 0.5], ["Mg", "2d", "1/3", "2/3", 0.8391], ["Br", "3e", 0.5, 0, 0], ["Br", "6i", 0.1703, 0.8297, 0.668]], "relaxed_in": "r²SCAN+rVV10", "before_relaxation": {"source": "a calculated one from the Alexandria database", "space_group": "P-3m1", "cell": {"a": 7.713, "c": 9.604}, "sites": [["Cs", "1a", 0, 0, 0], ["Cs", "2d", "1/3", "2/3", 0.3359], ["Ag", "1b", 0, 0, 0.5], ["Mg", "2d", "1/3", "2/3", 0.8412], ["Br", "3e", 0.5, 0, 0], ["Br", "6i", 0.1718, 0.8282, 0.6678]]}}, "values": {"formation_energy_eV_per_atom": -1.579, "energy_above_hull_meV_per_atom": 60, "cohesive_energy_eV_per_atom": 3.08, "band_gap_eV": 0.0, "states_at_fermi_level_per_eV_per_atom": 0.2, "unenhanced_sommerfeld_coefficient_mJ_per_K2_per_mol_of_atoms": 0.47, "density_g_per_cm3": 4.54, "volume_Å3_per_atom": 31.04, "magnetic_order": "ferromagnetic", "kind_of_order_is_decided_in_this_method": false, "net_moment_μB_per_formula_unit": 1.0, "dimensions_of_bonding": 3, "is_polar": false, "nearest_neighbours_Å": {"Mg–Br": 2.66, "Ag–Br": 2.73, "Cs–Br": 3.77}, "neighbours": {"Cs1": "12 Br (6 at 3.79 and 6 at 3.83 Å) [CsBr₁₂ cuboctahedron]", "Cs2": "12 Br (3 at 3.77, 6 at 3.79 and 3 at 3.83 Å) [CsBr₁₂ cuboctahedron]", "Ag": "6 Br at 2.73 Å [AgBr₆ octahedron]", "Mg": "6 Br (3 at 2.66 and 3 at 2.67 Å) [MgBr₆ octahedron]", "Br1": "2 Mg at 2.66 Å (180° apart) and 4 Cs (2 at 3.79 and 2 at 3.83 Å)", "Br2": "1 Mg at 2.67 Å, 1 Ag at 2.73 Å and 4 Cs (1 at 3.77, 2 at 3.79 and 1 at 3.83 Å)"}, "lowest_mixture_of_other_formulas": [{"formula": "CsMgBr3", "space_group": "P6_3/mmc", "share_of_atoms": 0.667, "formation_energy_eV_per_atom": -1.908, "structure_is_from": "the Materials Project"}, {"formula": "CsAgBr3", "space_group": "Pm-3m", "share_of_atoms": 0.333, "formation_energy_eV_per_atom": -1.103, "structure_is_from": "the Materials Project"}], "energy_above_that_mixture_meV_per_atom": 60}, "notes_on_the_results": {"notes": ["Through its 6 Br, Ag shares corners with 6 Mg. Through its 6 Br, Mg shares corners with 3 Ag and 3 Mg (Mg–Br–Mg 180°). That count leaves out Cs.", "The magnetic order is undecided, since the lowest states are too close to rank with confidence. The spins lie 7.6 Å or more apart and hardly couple, so they would be paramagnetic at all but the lowest temperatures.", "The Ag ions lie on a symmetry axis and, by a rough count from the net moment, may have their d level partly filled. Uniform strains that split it led to no clearly lower state, but no run started from a Jahn–Teller distortion that alternates from ion to ion. So r²SCAN+rVV10 could have missed a gap that needs such a distortion, or an order of the orbitals or charges.", "Its Fermi level lies about 0.2 eV below a gap of about 3.0 eV, with 1 hole between them for every 15 atoms."], "on_the_method": {"known_error": "On compounds with a large volume per atom in our tests, it missed measured formation enthalpies by 0.06 eV per atom and volumes by 1.7% on average. Its competing phases and elements may have used any of our builds. Put on one zero, their energies agreed within 0.13 meV per atom in nine of ten, but about one magnetic run in fifty ended in another state."}}, "run_times": {"relaxation_and_ground_state": ["The learned potential PET-MAD, first guess at the structure, which DFT may not use (15 atoms): 12 s on 4 vCPUs (AMD EPYC).", "r²SCAN+rVV10 single point, 3 runs (15 atoms): from 17 s (72 k-points, light settings) to 23 s (48 k-points, spin-polarised, light settings) on 4 vCPUs (Intel Xeon), summing to 63 s.", "r²SCAN+rVV10 single point, 10 runs (spin-polarised): from 12 s (15 atoms, 72 k-points, light settings) to 63 s (30 atoms, 144 k-points) on 16 vCPUs, summing to 3.7 min.", "r²SCAN+rVV10 relaxation (15 atoms, 100 k-points, spin-polarised, 5 steps): 24 s on 16 vCPUs (Intel Xeon).", "r²SCAN+rVV10 single point with band energies, 2 runs (15 atoms, 288 k-points, spin-polarised): 23 s (bands at 36 k-points) and 28 s (bands at 84 k-points) on 16 vCPUs (Intel Xeon).", "Together these used 84 vCPU-minutes."]}}